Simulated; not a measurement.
{"formula": "Bi2Se2S", "space_group": "Pnma", "property": "point defect", "of": {"defect": "F on S's site"}, "method": {"name": "r²SCAN+rVV10 supercell at one k-point, searched from several starting structures in PBEsol, corrected for its size, and set against HSE06's band edges", "program": "VASP 6.6.1, with our DFT code for the band edges and the permittivity, and pydefect 0.10.1 for the correction"}, "notes": ["Charges from +1 to −1 were calculated, in a supercell of 60 atoms whose images lie 11.4 Å apart. There, at one mean-value k-point, away from Γ, VASP relaxed twelve defect structures with PBEsol, and then, with r²SCAN+rVV10, the best at each charge that the defect held. A relaxation stops, often at its first step in the second functional, once it is predicted to gain under 4 meV more in the first or 8 meV in the second, and that gain is counted. One that runs out of steps may have up to 50 meV left. The size correction (after Kumagai and Oba) uses a static permittivity of 21 to 110 by axis.", "Only the nearest neighbours are listed, so longer bonds may be left out.", "The remaining notes are on the crystal's structure and ground state.", "Without spin–orbit coupling, the gap in r²SCAN+rVV10 of a compound of Pb, Bi or Po can be far wider than the real one, as it is in PbTe and Bi₂Te₃.", "With spin–orbit coupling a gap in r²SCAN+rVV10 is usually too narrow, so it needn't be nearer the real one than the gap without."], "caution": "The crystal's structure or ground state is in some doubt; see the notes after the results.", "structure": {"cell": {"a": 11.651, "b": 4.084, "c": 11.366}, "sites": [["Bi", "4c", 0.0131, 0.25, 0.1656], ["Bi", "4c", 0.3387, 0.25, 0.9627], ["Se", "4c", 0.0526, 0.25, 0.6337], ["Se", "4c", 0.2217, 0.25, 0.2994], ["S", "4c", 0.3815, 0.25, 0.5546]], "relaxed_in": "r²SCAN+rVV10", "starting_structure": "a calculated one from the Materials Project"}, "values": {"host_band_gap_eV": 1.54, "stable_charges": [1, -1], "transition_levels": [{"charges": "+1/-1", "above_valence_band_eV": 1.41, "below_conduction_band_eV": 0.12}], "formation_energy_with_fermi_level_at_valence_band_top_eV": {"+1": -0.66, "-1": 2.16}, "formation_energy_with_fermi_level_in_mid_gap_eV": 0.11, "growth_for_these_energies": {"favours_the_defect": "most", "chemical_potentials_from_elements_at_0_K_eV": {"F": -3.56, "S": -0.76}, "in_equilibrium_with": ["the phases into which the crystal would decompose, in its place", "elemental Bi", "solid Bi₂S₃ from the Materials Project", "solid BiF₃ from the Materials Project"]}}, "ground_state": {"method": "r²SCAN+rVV10", "program": "our DFT code", "energy_above_hull_meV_per_atom": 9, "magnetic_order": "none"}, "notes_on_the_results": {"notes": ["Aligned by the mean electrostatic potential, HSE06's valence-band top lies 0.21 eV below r²SCAN+rVV10's, and its conduction-band bottom 0.07 eV above r²SCAN+rVV10's, whose gap is 1.26 eV with the supercell's settings. These values leave out spin–orbit coupling, which narrows the ground state's gap by 0.47 eV. Unless it is said below, a deep level stays put while those edges move, so its depth changes by that edge's shift.", "The level (+1/−1) takes more than one electron at once (negative U), and there the charge 0 lies 0.12 eV higher by a hydrogen-like estimate.", "At a charge of +1, it has 2 Bi at 2.37 Å, where S had 3 Bi at 2.70 to 2.93 Å (of which 1 Bi is now 3.17 Å away), and lies 0.7 Å off the site. At a charge of −1, it has 3 Bi at 2.22 to 2.96 Å, where S had 3 Bi at 2.70 to 2.93 Å (of which 1 Bi is now 3.86 Å away), and lies 1.4 Å off the site.", "These energies put the crystal 8 meV per atom above its competing phases of other formulas, which is within the functional's error, so it is taken as level with them, which narrows the chemical potentials' range or fixes them.", "F₂ is taken as no richer than at 1000 K and 1 bar, and all else is at 0 K. With the Fermi level less than 0.66 eV above the valence-band top its energy is below zero, so it would form until it had pushed the Fermi level back.", "The remaining notes are on the crystal's structure and ground state.", "The crystal lies 9 meV per atom above another structure of this formula, one built by analogy with a form of Bi₂Te₂S, in space group R-3m.", "The ground state's band edges weren't searched for again with spin–orbit coupling, so its gap with that may be too wide."], "on_the_method": {"known_error": "Twenty donors' levels were 0.15 eV from measured ones on average, but the seven deeper than 0.1 eV were 0.4 off and the worst 1.4; formation energies were 0.5 eV off for Schottky and Frenkel pairs, nearly all in halides, and a like calculation of neutral oxygen vacancies was 0.8 eV off."}}, "run_times": {"this_property": ["Our DFT code, r²SCAN single point, 2 runs (20 atoms): 18 s (20 k-points) and 24 s (84 k-points) on 4 vCPUs.", "Our DFT code, r²SCAN single point with band energies, 3 runs (20 atoms, 20 k-points): from 26 s (bands at 24 k-points) to 33 s (bands at 18 k-points) on 4 vCPUs (Intel Xeon), summing to 91 s.", "Our DFT code, HSE06 single point with band energies (20 atoms, 32 k-points, bands at 4 k-points): 3.4 min on 32 vCPUs (AMD EPYC).", "Our DFT code, r²SCAN single point with band energies (20 atoms, 63 k-points, bands at 4 k-points): 36 s on 4 vCPUs (AMD EPYC).", "Our DFT code, r²SCAN DFPT Γ-point phonons, permittivity and Born charges with their ground state (20 atoms, 40 k-points, further k-points of its own for the field's response): 3.8 min on 16 vCPUs (AMD EPYC).", "pydefect, finite-size charge corrections, 11 runs: 3 to 4 s each on 4 vCPUs (AMD EPYC), summing to 39 s.", "Its runs, timed or not, include those on the perfect crystal, and any on an element, but not those behind its hull of competing phases."]}}